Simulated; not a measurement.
{"formula": "Cr3IrB3", "space_group": "Cmcm", "property": "electric field gradients and quadrupole couplings", "method": {"name": "r²SCAN", "program": "dft", "known_error": "These runs use the DFT code's usual PAW data, as the ground state did."}, "notes": ["The gradients are for atoms at rest. Vzz is the tensor's principal value of largest size. A coupling is the size of eQVzz/h, for the isotope's tabulated quadrupole moment Q (Stone, IAEA, INDC(NDS)-0833, 2021). A site's number counts its element's sites in the structure's order.", "Spin–orbit coupling is left out, which can move the gradients at and beside Ir. In our tests it moved some heavy elements' by next to nothing, and Bi's in Bi₂Se₃ by over half.", "The gradients are those of the magnetic state, whose order, uneven filling of the orbitals or slight distortion can give a site a gradient or an asymmetry that the structure's symmetry forbids. Where it makes a site's atoms differ, the largest is given. An NQR line leaves out the hyperfine field of that order, which would split it.", "The remaining notes are on the crystal's structure and ground state.", "r²SCAN puts the magnetic metals Cr, Fe and Co too low in energy beside many of their compounds, so one that has been made can seem unstable, most of all where that element is among its competing phases.", "r²SCAN can give a metal moments that are too large, or that the real one lacks, and can choose the wrong order."], "structure": {"cell": {"a": 2.892, "b": 8.418, "c": 11.337}, "sites": [["Cr", "4c", 0, -0.0006, 0.25], ["Cr", "8f", 0, 0.2823, 0.1183], ["Ir", "4a", 0, 0, 0], ["B", "4c", 0, 0.7056, 0.25], ["B", "8f", 0, 0.4136, 0.625]], "relaxed_in": "r²SCAN", "starting_structure": "a guess, made by putting other elements into a known structure and scaling its cell"}, "values": {"sites": {"Cr1": {"Vzz_1e21_V_per_m2": 2.28, "asymmetry": 0.71, "isotope": "53Cr", "quadrupole_coupling_size_MHz": 8.27, "highest_NQR_line_MHz": 4.47}, "Cr2": {"Vzz_1e21_V_per_m2": -1.21, "asymmetry": 0.05, "isotope": "53Cr", "quadrupole_coupling_size_MHz": 4.38, "highest_NQR_line_MHz": 2.19}, "Ir": {"Vzz_1e21_V_per_m2": 27.0, "asymmetry": 0.63, "Vzz_axis": "along a", "isotope": "191Ir", "quadrupole_coupling_size_MHz": 532, "highest_NQR_line_MHz": 283}, "B1": {"Vzz_1e21_V_per_m2": -0.37, "asymmetry": 0.1, "isotope": "11B", "quadrupole_coupling_size_MHz": 0.362, "highest_NQR_line_MHz": 0.181}, "B2": {"Vzz_1e21_V_per_m2": 0.18, "asymmetry": 0.77, "isotope": "11B", "quadrupole_coupling_size_MHz": 0.176, "highest_NQR_line_MHz": 0.096}}}, "ground_state": {"method": "r²SCAN", "program": "dft", "energy_above_hull_meV_per_atom": 99, "magnetic_order": "antiferromagnetic"}, "notes_on_the_results": {"notes": ["By Löwdin's projections in the DFT code, Ir's d orbitals hold 7.80 electrons, and dxy + dx²−y² − (dxz + dyz)/2 − dz² is +0.23, with z along the axis of Vzz. These counts move charge from anions to cations, so they compare only between sites with like neighbours, and to about 0.03 electron. A positive imbalance makes Vzz more positive, but uneven p orbitals, which aren't counted, often outweigh it.", "The gradient at Ir is less sure than the known error says.", "At Cr1, Cr2, B1 and B2, a coarser mesh of k-points may change the gradient by up to a quarter, or by 0.04 × 10²¹ V/m² where it is small."]}, "run_times": {"this_property": ["r²SCAN single point with electric field gradients (14 atoms, 1,440 k-points, spin-polarised): 2.6 min on 16 vCPUs (Intel Xeon).", "r²SCAN single point with electric field gradients on a coarser k-mesh as a check (14 atoms, 648 k-points, spin-polarised): 4.5 min on 4 vCPUs (Intel Xeon).", "r²SCAN single point (14 atoms, 648 k-points, spin-polarised): 74 s on 16 vCPUs (AMD EPYC).", "Together these used 80 vCPU-minutes."]}}